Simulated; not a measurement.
{"formula": "Mn2FeCo", "space_group": "F-43m", "property": "magnetocrystalline anisotropy and orbital moments", "method": {"name": "r²SCAN with spin–orbit coupling, by second variation with a local stand-in for r²SCAN's exchange–correlation kernel in the spins' response", "program": "dft", "known_error": "We haven't tested its orbital moments against measurements."}, "notes": ["These values belong to the calculated collinear order, which may well not be the real one, and another order would have others.", "Orbital moments are means over a site's atoms, within atomic spheres, in second variation, and positive where parallel to the atom's spin.", "The finest k-mesh has 729 points, with 41 empty bands and a smearing of 0.1 eV.", "The remaining notes are on the crystal's structure and ground state.", "r²SCAN puts the magnetic metals Cr, Fe and Co too low in energy beside many of their compounds, so one that has been made can seem unstable, most of all where that element is among its competing phases.", "r²SCAN can give a metal moments that are too large, or that the real one lacks, and can choose the wrong order.", "r²SCAN's large moments on Mn made several metals' volumes over 5% too large in our tests."], "caution": "The crystal's structure or ground state is in some doubt; see the notes after the results.", "structure": {"cell": {"a": 5.866}, "sites": [["Mn", "4a", 0, 0, 0], ["Mn", "4c", 0.25, 0.25, 0.25], ["Fe", "4b", 0.5, 0.5, 0.5], ["Co", "4d", 0.75, 0.75, 0.75]], "relaxed_in": "r²SCAN", "starting_structure": "a calculated one from the Alexandria database"}, "values": {"anisotropy_constant_MJ_per_m3": null, "spin_magnetisation_T": 0.99, "orbital_moments_μB": {"spins along a": {"Mn1": 0.009, "Mn2": 0.008, "Fe": 0.055, "Co": 0.059}}}, "ground_state": {"method": "r²SCAN", "program": "dft", "energy_above_hull_meV_per_atom": 207, "magnetic_order": "ferrimagnetic", "kind_of_order_is_decided_in_this_method": false}, "notes_on_the_results": {"notes": ["In the calculated order, spins are opposed in all of the Fe–Mn2 pairs at 2.54 Å and in all of the Mn1–Mn2 pairs at 2.54 Å. An element's sites are numbered as they come in the structure. The real crystal's pattern can be another.", "Spin–orbit coupling is added to the collinear state by second variation. In r²SCAN the spin moments within atomic spheres are Mn1 3.41, Mn2 −3.60, Fe 2.91, Co 1.84 μB.", "The crystal and its order are cubic, so to second order in the coupling no direction is favoured. The fourth-order constant that is left isn't calculated. In a metal it is usually some hundredths of a MJ/m³, but can be much more where an atom has a large orbital moment.", "The remaining notes are on the crystal's structure and ground state.", "The crystal's relaxation moved far from the starting structure.", "The crystal's relaxation began in space group I-4m2 with 4 atoms in the primitive cell, and ended within 0.03 Å of the higher symmetry of space group F-43m.", "The magnetic order is undecided, since the lowest states are too close to rank with confidence."]}, "run_times": {"this_property": ["r²SCAN single point with force-theorem magnetic anisotropy (4 atoms, 9×9×9 k-mesh, spin-polarised): 25 s on 4 vCPUs (AMD EPYC)."]}}